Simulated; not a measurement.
{"formula": "HgAsP", "space_group": "R3m", "property": "relaxed structure and formation energy", "method": {"name": "r²SCAN+rVV10", "program": "our DFT code", "known_error": "On layered crystals in our tests, it missed measured formation enthalpies by 0.08 eV per atom and volumes by 1.9% on average. Its competing phases and elements may have used one too. Put on one zero, their energies agreed within 0.13 meV per atom in nine of ten, but about one magnetic run in fifty ended in another state."}, "notes": ["A learned potential took the relaxation's first steps, and DFT finished it. No distortion of lower symmetry was looked for, except any that an order of spins or orbitals brings, so the crystal may be unstable against one.", "The values with spin–orbit coupling rest on a further run, with no atom moved. All the others leave it out. In our tests on six compounds, our DFT code and VASP differed by 0.01 eV per atom on average in the coupling's effect on the formation energy.", "The hull is built from a list of measured and predicted phases of these elements, in the same method. Most of those were relaxed by a learned potential and then loosely by DFT, which in a few left the potential's cell as it was.", "Our list of phases has no other structure of this formula, so none was compared.", "Without spin–orbit coupling, a narrow gap in r²SCAN+rVV10 of a compound of Sb, Te, Hg or Tl can be too wide as well as too narrow."], "caution": "Some of these results are doubtful; see the notes after them.", "structure": {"cell": {"a": 3.413, "c": 22.104}, "sites": [["Hg", "3a", 0, 0, 0], ["As", "3a", 0, 0, 0.1948], ["P", "3a", 0, 0, 0.4689]], "relaxed_in": "r²SCAN+rVV10", "before_relaxation": {"source": "a calculated one from the Alexandria database", "space_group": "Cm", "cell": {"a": 5.994, "b": 3.461, "c": 7.998, "beta": 103.75}, "sites": [["Hg", "2a", 0, 0, 0], ["As", "2a", 0.2062, 0, 0.5821], ["P", "2a", 0.4855, 0, 0.4119]]}}, "values": {"formation_energy_eV_per_atom": 0.063, "energy_above_hull_meV_per_atom": 63, "cohesive_energy_eV_per_atom": 2.39, "band_gap_eV": 0.58, "gap_is_direct": false, "least_direct_gap_eV": 1.44, "density_g_per_cm3": 6.85, "volume_Å3_per_atom": 24.78, "magnetic_order": "none", "formation_energy_with_spin_orbit_eV_per_atom": 0.084, "band_gap_with_spin_orbit_eV": 0.54, "least_direct_gap_with_spin_orbit_eV": 1.36, "dimensions_of_bonding": 2, "is_polar": true, "nearest_neighbours_Å": {"As–P": 2.37, "Hg–Hg": 3.41}, "neighbours": {"Hg": "6 Hg at 3.41 Å", "As": "3 P at 2.37 Å", "P": "3 As at 2.37 Å"}, "lowest_mixture_of_other_formulas": [{"formula": "As", "share_of_atoms": 0.333}, {"formula": "Hg", "share_of_atoms": 0.333}, {"formula": "P", "share_of_atoms": 0.333}], "energy_above_that_mixture_meV_per_atom": 63}, "notes_on_the_results": {"notes": ["With a gap as narrow as this crystal's, r²SCAN+rVV10 can put the wrong valley lowest, as it does in Ge.", "The crystal's relaxation began in space group Cm with 3 atoms in the primitive cell, and ended within 0.03 Å of the higher symmetry of space group R3m.", "Through its 3 P, As shares corners with 6 As (As–P–As 92°). That count leaves out Hg.", "The strongest bonds, judged by their lengths, form layers, and the shortest contact between those is Hg–P at 3.59 Å.", "The formation energy is relative to solid Hg, grey As and black P (measured enthalpies usually start from red P or else from white P, which lies higher).", "No moments survive from a start with parallel spins.", "The band gap is indirect, from Γ to a point near k = (0.33, 0, 1.16). The least direct gap lies at the zone-boundary point k = (0, 0.5, 1). Here k is in the reciprocal axes of the conventional cell."]}, "run_times": {"relaxation_and_ground_state": ["The learned potential PET-MAD, first guess at the structure, which DFT may not use (3 atoms): 10 s on 4 vCPUs (AMD EPYC).", "Our DFT code, r²SCAN+rVV10 single point, 3 runs (3 atoms): from 6 s (160 k-points) to 8 s (147 k-points, spin-polarised) on 4 vCPUs, summing to 21 s.", "Our DFT code, r²SCAN+rVV10 relaxation (3 atoms, 300 k-points, 9 steps): 5 s on one H100 GPU.", "Our DFT code, r²SCAN+rVV10 relaxation (3 atoms, 540 k-points, 7 steps): 22 s on 4 vCPUs (Intel Xeon 6975P-C).", "Our DFT code, r²SCAN+rVV10 single point with band energies, 3 runs (3 atoms, 288 k-points): from 6 s (bands at 80 k-points) to 13 s (bands at 418 k-points) on 4 vCPUs, summing to 28 s.", "Our DFT code, r²SCAN+rVV10+SOC single point with band energies (3 atoms, 160 k-points, bands at 11 k-points): 9 s on 4 vCPUs (Intel Xeon 6975P-C).", "Together these used 6.0 vCPU-minutes and 5 s of an H100."]}}